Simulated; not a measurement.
{"material": "amorphous Zr₆₅Au₁₃Ni₁₂Si₁₀", "nominal_atomic_percent": {"Au": 13.0, "Ni": 12.0, "Si": 10.0, "Zr": 65.0}, "how_its_cells_were_made": "The learned potential PET-MAD-S 1.6 cooled 6 melts of about 100 atoms (starting temperature 2300 to 2700 K) at 25 to 30 K/ps, with its pressure corrected to DFT's, to 45% of their starting temperature, and then to 300 K in a few ps. VASP, in r²SCAN at one k-point, without spin, then relaxed each glass's atoms and volume at 0 K. So fast a quench leaves more disorder than a real glass has, and the composition may really crystallise or unmix.", "cell": "Number 4 of 6. One cell's values scatter about the glass's.", "atoms_in_the_cell": {"Au": 14, "Ni": 12, "Si": 10, "Zr": 66}, "structure": {"method": "A learned potential's quench, relaxed in r²SCAN by VASP.", "cubic_cell_side_angstrom": 12.652, "positions_angstrom": {"Au": [[10.17, 11.63, 4.36], [3.72, 9.98, 1.61], [7.79, 1.84, 2.9], [5.99, 1.75, 6.78], [2.34, 10.89, 5.63], [12.57, 4.29, 9.65], [1.67, 11.75, 12.62], [3.76, 3.66, 6.42], [4.37, 0.09, 4.73], [6.48, 5.35, 0.42], [12.63, 11.39, 8.25], [1.84, 2.12, 10.65], [4.39, 7.92, 6.3], [9.79, 9.39, 1.48]], "Ni": [[10.94, 4.31, 4.69], [5.06, 11.92, 10.07], [11.66, 2.0, 1.46], [10.52, 8.27, 11.83], [1.93, 7.21, 6.28], [0.3, 10.73, 3.66], [0.43, 1.16, 3.39], [6.45, 9.89, 11.01], [1.81, 6.18, 2.65], [2.17, 3.65, 8.5], [8.57, 1.22, 10.5], [5.39, 4.03, 10.9]], "Si": [[2.6, 7.65, 10.31], [10.4, 2.64, 9.85], [10.02, 5.99, 12.47], [6.94, 10.39, 6.79], [12.53, 2.41, 5.55], [6.31, 7.28, 4.44], [6.39, 1.93, 10.7], [3.93, 1.78, 1.88], [1.17, 5.06, 0.63], [8.55, 5.35, 7.29]], "Zr": [[6.67, 5.75, 9.42], [6.99, 12.25, 12.01], [9.09, 6.22, 4.52], [3.75, 5.95, 8.35], [2.62, 4.87, 10.98], [5.56, 12.24, 2.16], [1.92, 8.71, 3.69], [7.15, 12.47, 8.7], [10.89, 4.08, 7.19], [2.35, 7.56, 0.49], [0.53, 6.73, 8.48], [6.07, 5.05, 6.33], [12.56, 12.38, 5.6], [4.59, 11.63, 7.3], [4.97, 7.53, 2.11], [2.4, 9.26, 8.04], [5.28, 2.61, 4.13], [0.04, 9.41, 1.04], [5.06, 9.88, 4.46], [6.5, 4.92, 3.16], [12.22, 0.47, 11.31], [9.61, 1.45, 0.11], [8.28, 3.25, 5.3], [8.2, 9.57, 9.28], [5.26, 8.86, 8.9], [11.85, 12.12, 1.68], [9.93, 1.22, 6.72], [10.5, 1.7, 3.74], [3.82, 10.1, 11.43], [8.37, 4.04, 11.48], [4.05, 0.73, 12.01], [8.23, 7.16, 1.84], [0.04, 3.98, 2.93], [1.45, 2.11, 0.84], [12.61, 6.56, 4.67], [6.79, 9.68, 0.88], [2.38, 12.25, 9.35], [0.05, 1.8, 8.28], [10.3, 12.43, 9.21], [1.2, 4.59, 6.39], [9.83, 10.91, 11.83], [12.58, 6.89, 11.46], [7.39, 7.76, 6.89], [7.96, 9.5, 4.15], [11.72, 6.65, 1.76], [0.01, 9.18, 6.4], [8.0, 7.62, 11.5], [7.87, 2.99, 8.49], [9.65, 10.49, 6.8], [2.45, 1.2, 6.51], [9.46, 4.23, 1.96], [8.62, 11.96, 2.03], [2.36, 2.72, 3.92], [11.11, 8.99, 9.27], [0.7, 9.9, 10.71], [6.32, 2.5, 0.74], [11.63, 3.85, 12.24], [10.5, 7.29, 6.82], [4.96, 7.06, 11.58], [3.78, 4.54, 1.44], [4.33, 2.34, 9.0], [10.0, 5.83, 9.69], [7.34, 12.48, 5.12], [3.66, 5.88, 4.4], [11.0, 8.95, 3.95], [2.33, 12.09, 2.83]]}}, "density": {"method": "The volume that VASP's r²SCAN gave after the learned potential's quench.", "known_error": "Against 31 measured amorphous metals it was 3% high on average, and its root-mean-square error in a change was 9%.", "g_per_cm3": 8.0}, "resistivity": {"method": "Calculated by the Kubo–Greenwood formula, in r²SCAN without spin, by our plane-wave PAW DFT code, at 500 eV on a shifted 3×3×3 mesh. The formula's delta function is broadened to a half-width of 0.1 eV at 1/e of its height. The conductivity is averaged over the axes. The structure is VASP's relaxed one, with no thermal motion, so the temperature enters only by the Fermi function. Spin–orbit coupling, localisation beyond the cell, and a real sample's impurities, voids and surfaces are left out.", "known_error": "It narrowly missed our bar on 93 measured amorphous metals with under 40% of Mn, Fe and Co. It was about 10% low on average, and the root-mean-square error of the logarithm was 26% (32% among films), against 53% for one constant. By a split made afterwards, the 71 that are based on transition metals give 21% against 28%, with 83% of clearly different pairs in the right order, where our bar is 85%. All ten that measure over 300 µΩ cm came out at 0.4 to 0.7 of that. Only one of the 93 held nitrogen, and none was a boride or phosphide of an early transition metal.", "at_300_k_microohm_cm": 175.0, "at_other_broadenings_microohm_cm": {"0.05 eV": 183.0, "0.2 eV": 168.0, "0.4 eV": 165.0}, "notes_on_the_results": {"cautions": ["Among the checked alloys that were calculated at 100 to 200 µΩ cm, one constant did as well as this method (22%), so a small difference from another such alloy may not be real."]}}, "density_of_states": {"method": "Our sums over the same levels, in r²SCAN without spin, by our plane-wave PAW DFT code, each broadened by exp(−x²/s²) with s = 0.15 eV, and counting both spins.", "known_error": "It wasn't checked against measurements. A measured Sommerfeld coefficient is larger than the bare one, by the electrons' coupling to vibrations and spins.", "at_the_fermi_level_per_ev_and_atom": 0.91}, "run_times": ["r²SCAN ground state and Kubo–Greenwood sums in our DFT code (102 atoms): 431 s on 16 vCPUs (AMD EPYC)."]}